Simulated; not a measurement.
{"material": "amorphous Ta₅₉Nb₂₂Zr₁₀Ga₉ oxide", "nominal_atomic_percent": {"Ga": 2.68, "Nb": 6.55, "O": 70.24, "Ta": 17.56, "Zr": 2.98}, "how_its_cells_were_made": "The learned potential PET-MAD-S 1.6 cooled 6 melts of about 100 atoms (starting temperature 3900 to 4400 K) at 85 to 98 K/ps, with its pressure corrected to DFT's, to 45% of their starting temperature, and then to 300 K in a few ps. VASP, in r²SCAN+rVV10 without spin, then relaxed each glass's atoms and volume at 0 K. Springs kept the hot anions from pairing. So fast a quench leaves more disorder than a real glass has, and the composition may really crystallise or unmix.", "cell": "Number 5 of 6. One cell's values scatter about the glass's.", "atoms_in_the_cell": {"Ga": 2, "Nb": 6, "O": 69, "Ta": 18, "Zr": 3}, "structure": {"method": "A learned potential's quench, last relaxed in r²SCAN+rVV10 by our DFT code.", "cubic_cell_side_angstrom": 10.88, "positions_angstrom": {"Ga": [[1.06, 4.92, 4.16], [9.36, 3.55, 2.8]], "Nb": [[3.62, 2.87, 5.32], [8.24, 8.79, 6.59], [5.68, 5.13, 9.21], [8.7, 8.82, 9.63], [6.89, 2.9, 6.43], [9.32, 5.67, 9.16]], "O": [[5.08, 10.1, 0.84], [3.98, 1.34, 9.97], [9.7, 8.11, 5.82], [10.56, 10.86, 5.35], [4.82, 6.03, 0.07], [8.44, 2.04, 5.79], [10.0, 5.3, 1.81], [3.58, 2.2, 7.11], [9.96, 5.55, 7.43], [2.25, 7.31, 8.15], [5.96, 9.33, 6.9], [3.45, 8.74, 9.84], [5.59, 3.52, 10.05], [9.28, 9.81, 0.27], [3.7, 10.61, 5.36], [5.71, 1.74, 1.04], [5.09, 7.2, 8.72], [4.21, 6.46, 6.2], [10.28, 2.05, 3.68], [5.31, 3.83, 5.27], [5.63, 8.86, 4.2], [6.86, 8.77, 9.83], [2.93, 0.98, 1.68], [1.74, 8.9, 6.44], [8.71, 6.75, 3.7], [0.8, 6.23, 5.53], [1.44, 0.19, 7.45], [5.87, 0.26, 3.32], [0.11, 8.88, 9.05], [1.36, 2.6, 8.81], [2.75, 7.75, 4.37], [9.28, 3.67, 9.09], [10.56, 8.08, 2.17], [5.74, 6.05, 3.83], [10.87, 5.13, 10.25], [7.46, 5.5, 9.58], [1.38, 3.33, 0.41], [7.67, 4.63, 5.67], [1.27, 3.71, 2.74], [7.56, 2.91, 3.12], [7.77, 10.25, 5.28], [8.66, 9.95, 8.02], [7.6, 8.57, 1.94], [5.14, 4.07, 2.16], [4.02, 2.2, 3.62], [9.7, 2.76, 1.07], [7.36, 5.84, 1.48], [7.83, 1.27, 10.73], [1.92, 10.78, 9.87], [4.93, 7.72, 2.01], [5.85, 1.45, 5.68], [1.5, 10.02, 3.73], [2.56, 4.35, 5.18], [7.25, 7.11, 6.04], [0.3, 0.53, 1.66], [1.54, 6.11, 2.75], [6.87, 2.3, 8.16], [8.63, 0.3, 2.69], [10.33, 1.14, 10.06], [8.61, 7.45, 8.22], [5.95, 4.68, 7.42], [2.06, 6.37, 0.27], [2.49, 9.17, 1.29], [9.23, 7.16, 10.66], [3.59, 5.08, 8.89], [10.09, 4.53, 4.32], [5.94, 0.0, 9.17], [1.88, 1.64, 4.88], [3.73, 10.29, 8.03]], "Ta": [[10.74, 2.92, 10.03], [1.75, 9.29, 8.49], [9.45, 0.68, 0.93], [2.39, 7.09, 6.03], [9.12, 0.77, 4.52], [5.61, 5.87, 1.88], [1.67, 10.69, 5.45], [8.97, 7.1, 1.92], [5.8, 2.33, 2.72], [0.93, 5.03, 1.14], [5.95, 9.26, 2.34], [5.55, 10.43, 5.24], [5.21, 9.18, 8.68], [3.3, 6.67, 9.74], [5.92, 5.81, 5.64], [3.28, 10.61, 0.42], [2.71, 1.32, 8.55], [6.22, 1.65, 9.96]], "Zr": [[1.4, 1.71, 2.77], [1.59, 8.21, 2.71], [9.3, 5.96, 5.53]]}}, "density": {"method": "The volume that VASP's r²SCAN+rVV10 gave after the learned potential's quench.", "known_error": "It was 4% from the measured density (root mean square) in 45 oxide glasses and dense films.", "g_per_cm3": 6.87}, "thermal_conductivity": {"method": "Calculated by the harmonic theory of Allen and Feldman, in r²SCAN+rVV10 without spin, by our plane-wave PAW DFT code. That relaxed the cell's atoms again at its volume, to 0.003 eV/Å, and found its force constants by perturbation theory, at 500 eV and Γ. They were interpolated to 4×4×4 wavevectors, with the long-ranged forces of the Born charges. A mode's diffusivity sums its couplings to the others by the heat flux, and we gave that sum's delta function a Gaussian's standard deviation of 1.1 meV, which is four spacings of the lower half of the modes. The modes have Bose–Einstein statistics, and the structure is frozen at every temperature. Anharmonicity, the long free paths of sound waves, any electrons' heat and a film's interfaces are left out.", "known_error": "It usually reads low, and it failed its check on films. For about 55 bulk oxide glasses at room temperature, it gave a median 0.8 of the measured value, and 0.65 to 1.1 for eight in ten. About a quarter of those were measured as diffusivities, which we multiplied by our own heat capacities. For 19 oxide and nitride films the median was 0.8 too, but that range was 0.5 to 1.6, and it predicted the changes between one laboratory's films no better than assuming none. In–Zn and In–Ga–Zn oxides read 0.45 to 0.75, and no oxide of Hf or Zr could be checked. Other temperatures are nearly unchecked, and the cold values can be much lower still, as Si₃N₄'s was at 100 K.", "cautions": ["Some of these results are doubtful; see the notes after them."], "at_300_k_w_per_m_k": 0.791, "along_x_y_and_z_at_300_k_w_per_m_k": [0.751, 0.784, 0.838], "by_temperature_w_per_m_k": {"100 K": 0.411, "150 K": 0.555, "200 K": 0.658, "250 K": 0.734, "300 K": 0.791, "400 K": 0.865, "500 K": 0.909, "600 K": 0.936}, "notes_on_the_results": {"cautions": ["In this cell, some interpolated modes away from Γ are imaginary, and are left out."]}}, "dielectric_response": {"method": "Perturbation theory in r²SCAN+rVV10 by our DFT code, on a shifted 2×2×2 mesh, with the ions' part from the harmonic modes at Γ. One soft mode can dominate that part in a cell.", "known_error": "These weren't themselves checked against measurements. In 356 oxide cells both constants were a median 2% above those of a method in VASP, whose static constant erred by about 25% against measured oxides. That one was 1.6 to 1.8 times too high for five of nine films with much La or Zr, and only 0.4 to 0.6 of the four highest measured constants, those of Nb₂O₅, SrTa₂O₆, LaLuO₃ and a bismuth borate.", "electronic_dielectric_constant": 4.58, "static_dielectric_constant": 23.8, "mean_born_charges_e": {"Ga": 3.46, "Nb": 6.22, "O": -2.54, "Ta": 6.31, "Zr": 5.74}}, "run_times": ["r²SCAN+rVV10 relaxation, perturbation theory with a field and Allen–Feldman sums in our DFT code (98 atoms): 534 s on 16 vCPUs (AMD EPYC)."]}